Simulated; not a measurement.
{"step": "HI* + O* → OH* + I*", "face": "δ-Ni₂Si(100)", "about": "Part of a network of reactions for the thermal atomic layer deposition of Ni2Si on itself. The slab was cut from the crystal at rev-vdW-DF2's lattice (a = 5.016, b = 3.715, c = 7.040 Å), and is 6.9 Å thick, with its lowest 44% of atoms held and Ni outermost. In rev-vdW-DF2 it had the lowest surface energy, by only 1 to 3%, of 57 endings of 9 low-index faces that aren't polar, each in its smallest cell, at chemical potentials midway between those of the film's equilibria with its two neighbouring solids. In rev-vdW-DF2's tests of this slab with Cl, CO and an adatom, a finer k-mesh than the energies' moved an energy of adsorption by up to 0.007 eV (0.5%), a wider cell (where the site was the same) by 0.009 eV (0.7%), and more held layers by 0.07 eV (5.0%), where the percentages are of those energies' mean size. The film is taken to be this form of the crystal, though it may grow in another, or be amorphous.", "method": "Plane-wave PAW DFT in our DFT code. rev-vdW-DF2 made the structures and vibrations, from starts that learned potentials proposed, and r²SCAN+rVV10, optB88-vdW and RPBE are single points on those structures. optB88-vdW is close kin to rev-vdW-DF2, so their agreement shows little, and RPBE has no dispersion, so it binds large fragments too weakly. A star marks what is adsorbed. Each fragment is alone in its cell on a clean face, where a film that grows is crowded and rough. Energies are electronic, with no zero-point energy unless they say so. The slab is Ni48Si24, with its lowest 32 atoms held, in a cell of 1.05 nm² by 22.5 Å, with a dipole correction. Its k-mesh is 2×2 shifted for structures and 3×3 for energies, which are extrapolated from a Gaussian smearing of 0.2 eV. Each energy had a search for lower electronic states. rev-vdW-DF2's also tested for a magnet, and the other methods have spin only where it found one. Wavenumbers are with the slab held still, so by the reduced mass the stretch of a bond to one of its atoms is too low, by up to about half where that atom is much the lighter. Reactants and products are each at their lowest found, and apart, from runs that aren't among those timed here. Atoms count as bonded within 1.22 times the sum of their covalent radii plus 0.1 Å, and hollows of different stacking aren't told apart.", "search": "The learned potential PET-MAD began 36 scans and 80 guesses with the bonds half made, and refined the lowest, which it also tried at 24 other places. Another learned potential climbed from 32 copies of the lowest tops. DFT tried 4 of the lowest paths, and a lower one may exist. Moves between sites and conformers are taken to be faster than the step. One calculator jumped between all these structures, which is the likely cause of any warning on its trajectory's energy.", "known_errors": ["Against 15 barriers of small molecules on Ru, Rh, Ir and NiAl, derived from measurements (three are those of functionals that match molecular beams, one of them RPBE), the mean absolute error was 0.41 eV (46% of the mean size) in rev-vdW-DF2, 0.50 (55%) in r²SCAN+rVV10, 0.35 (39%) in optB88-vdW and 0.16 (18%) in RPBE. On average rev-vdW-DF2 put the 7 from the gas 0.56 eV (77%) too low, the 5 splittings on the surface 0.29 eV (31%) too low and the 3 recombinations 0.28 eV (22%) too high. In rev-vdW-DF2, 29 differences between them of over 0.2 eV (0.87 on average) were 58% off, and 86% had the right sign. So rev-vdW-DF2 missed our pass mark (0.2 eV and 25%, with differences under 50% off and 85% right in sign). RPBE met it. Trends between faces are barely tested. No measured case had a halogen, a precursor or a large ligand, or was on Mo or a silicide.", "A random 162 steps were searched again on PET-MAD alone, about three times as hard and from another seed. In rev-vdW-DF2 its top was over 0.1 eV lower (about 14% of a typical barrier) in 24, and that much higher in 11. Only 10 of the lower ones were converged saddles that lead to the products, and those were at most 0.5 eV lower.", "As a test of the program alone, VASP made r²SCAN+rVV10 single points on the same structures for 1099 steps of smaller fragments without spin. Its barriers differed from our DFT code's by a mean 0.004 eV (0.6% of their mean size), and by at most 0.03."], "outcome": "The top is a saddle that was converged on DFT's forces, with a negative curvature along its mode. DFT relaxations from its two sides gave the structures before and after it. Those could stop at 0.05 eV/Å, so either may be a shelf and no true minimum.", "top_above_the_reactants_eV": {"rev-vdW-DF2": 0.04, "r²SCAN+rVV10": 0.05, "optB88-vdW": 0.03, "RPBE": 0.1, "range": "0.07 eV, of values near zero (0.02 eV without RPBE)"}, "reaction_energy_eV": {"rev-vdW-DF2": -1.62, "r²SCAN+rVV10": -1.72, "optB88-vdW": -1.56, "RPBE": -1.49, "range": "0.23 eV, 14% of their mean size (0.16 eV without RPBE)", "signs": "agree"}, "rates": {"about": "By transition-state theory, at kT/h over the highest in free energy of the top and the two sides, with no tunnelling, diffusion or count of equivalent paths. Where two fragments meet, a constant is per site, and is to be multiplied by both coverages. The adsorbate's atoms vibrate harmonically on a rigid slab, with imaginary modes and those under 50 cm⁻¹ raised to that, which understates the entropy of what is loosely bound.", "°C": [200, 300, 400], "forward": {"rev-vdW-DF2_zero_point_change_to_the_top_eV": 0.0, "rev-vdW-DF2_prefactor_over_the_top_at_300_°C_per_s": "1.6e+12", "log10_rate_constant_per_s": {"rev-vdW-DF2": [11.8, 11.8, 11.9], "r²SCAN+rVV10": [11.7, 11.8, 11.8], "optB88-vdW": [11.9, 12.0, 12.0], "RPBE": [11.1, 11.3, 11.5], "range": [0.8, 0.7, 0.5], "range_without_RPBE": [0.2, 0.2, 0.2]}}, "backward": {"rev-vdW-DF2_zero_point_change_to_the_top_eV": -0.13, "rev-vdW-DF2_prefactor_over_the_top_at_300_°C_per_s": "8.4e+12", "log10_rate_constant_per_s": {"rev-vdW-DF2": [-3.4, -0.5, 1.5], "r²SCAN+rVV10": [-4.6, -1.5, 0.7], "optB88-vdW": [-2.7, 0.1, 2.0], "RPBE": [-2.7, 0.1, 2.0], "range": [1.9, 1.6, 1.3], "range_without_RPBE": [1.9, 1.6, 1.3]}}}, "in_rev-vdW-DF2": {"apart": {"HI*": "I to 1 Ni", "O*": "O to 1 Ni and 1 Si", "I*": "I to 2 Ni", "OH*": "O to 1 Ni and 1 Si"}, "along_the_path": {"before": {"eV_against_the_top_on_the_structures_mesh": -0.06, "parting_I1–H2_Å": 1.64, "forming_H2–O3_Å": 4.85, "bonded": "I to 1 Ni; O to 2 Ni and 1 Si"}, "top": {"eV_against_the_top_on_the_structures_mesh": 0.0, "parting_I1–H2_Å": 1.64, "forming_H2–O3_Å": 4.79, "bonded": "I to 1 Ni; O to 2 Ni and 1 Si"}, "after": {"eV_against_the_top_on_the_structures_mesh": -0.94, "parting_I1–H2_Å": 2.61, "forming_H2–O3_Å": 0.99, "bonded": "I to 2 Ni; O to 2 Ni and 1 Si"}}, "at_the_top": {"bonds_to_the_slab_Å": {"I1–Ni(s)": [2.54], "O3–Si(s)": [1.69], "O3–Ni(s)": [1.93, 1.95]}, "own_bonds_Å": {"I1–H2": 1.64}, "bader_charge_e": -1.16, "bader_charges_e": {"I1": 0.19, "H2": -0.05, "O3": -1.3}, "work_function_eV": {"clean": 4.95, "with_it": 4.49}, "d_band_centre_of_the_bonded_atoms_when_clean_eV": -1.43, "largest_move_of_a_slab_atom_Å": 0.32, "wavenumbers_cm-1": "82i 22 36 97 317 404 411 601 2096", "structure_Å": "I1 0.00 0.00 2.60; H2 -0.48 1.51 3.03; O3 3.04 -0.86 0.81; Ni(s) -0.06 0.13 0.06; Si(s) 2.17 -0.21 -0.49; Ni(s) 4.56 -0.76 -0.41; Ni(s) 2.83 -2.62 0.06"}}, "run_times": ["a search for a fragment's poses with the learned potential PET-MAD (74 atoms): 146 s on 16 vCPUs (AMD EPYC).", "a search for a step's saddles with the learned potential PET-MAD (75 atoms): 2,405 s on 16 vCPUs (AMD EPYC).", "rev-vdW-DF2 search for a saddle and its ends in our DFT code, with the learned potential PET-MAD choosing the steps, 2 runs (75 atoms): 687 to 4,459 s each on 16 vCPUs (Intel Xeon).", "rev-vdW-DF2 relaxation of a slab in our DFT code (72 atoms): 23 s on 16 vCPUs (AMD EPYC).", "rev-vdW-DF2 single point on a slab in our DFT code, with a search for lower electronic states, 3 runs (72 to 75 atoms): 21 to 213 s each on 16 vCPUs (AMD EPYC).", "r²SCAN+rVV10 single point on a slab in our DFT code, with a search for lower electronic states, 2 runs (72 to 75 atoms): 89 to 186 s each on 16 vCPUs (AMD EPYC).", "optB88-vdW single point on a slab in our DFT code, with a search for lower electronic states, 2 runs (72 to 75 atoms): 32 to 87 s each on 16 vCPUs (AMD EPYC, Intel Xeon).", "RPBE single point on a slab in our DFT code, with a search for lower electronic states, 2 runs (72 to 75 atoms): 26 to 33 s each on 16 vCPUs (AMD EPYC).", "searches for saddles and their ends with a learned potential, and not DFT (75 atoms): 28 s on one shared H100.", "rev-vdW-DF2 force constants of an adsorbate by finite differences in our DFT code (75 atoms): 192 s on 16 vCPUs (AMD EPYC)."]}